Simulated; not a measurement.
{"formula": "Li5NpO6", "space_group": "C2/m", "property": "orbital make-up of the electronic states", "method": {"name": "r²SCAN, with Löwdin's projections of the states", "program": "our DFT code", "known_error": "In our tests on 61 crystals, our DFT code and VASP agreed within 0.05 eV on a centre and 1 point on a share nine times in ten, but another choice of orbitals often changes a share by 10 to 60% of itself, and typically moves a centre by 0.1 eV, or by 0.3 for an early metal's d and 0.7 for a metal's p."}, "notes": ["Our DFT code projects the states on free atoms' orbitals, made orthogonal by Löwdin's method, and our own script averages over energy, so counts and shares are approximate.", "A shell's centre is the mean energy of the middle 80% of its filled states, over all its element's atoms, and its marks are the means around their 10% and 90% points. Its count includes its share of the bonds, so a formally empty shell has one too.", "What a shell has below the lowest energy that is counted, as in the 2s bands of N, O and F, is left out, so its count can be short.", "Energies are from the valence-band top, and states are counted down to −12 eV. A shell may have gaps between its marks, so its centre is a mean and needn't be a level. Weight in a distant band can pull a mark far out, and the centre too.", "In reality the 5f states of Np are much changed by spin–orbit coupling and by correlation, which are left out, so their figures are only a rough guide.", "The shares of the highest filled and the lowest empty state are means over any states that are degenerate with them. Those within 0.3 eV can differ, since a flatter band nearby can outweigh that state.", "The rest of the states lies in shells that aren't named, such as most elements' outer s, or in no orbital, as between the atoms. Most metals' empty p shells aren't projected on, so their neighbours' counts and shares take in part of that weight.", "The d shell of Np is wide enough to take in part of the neighbours' states, so its weight in the filled states can be too high.", "The remaining notes are on the crystal's structure and ground state.", "Where empty 5f levels set the gap, that in r²SCAN can be far narrower than a hybrid functional's, and we haven't tested it against measurement.", "With spin–orbit coupling a gap in r²SCAN is usually too narrow, so it needn't be nearer the real one than the gap without."], "structure": {"cell": {"a": 5.183, "b": 9.032, "c": 5.132, "beta": 109.04}, "sites": [["Li", "2a", 0, 0, 0], ["Li", "4g", 0, 0.3145, 0], ["Li", "4h", 0, 0.1675, 0.5], ["Np", "2d", 0, 0.5, 0.5], ["O", "4i", 0.2612, 0, 0.7307], ["O", "8j", 0.2379, 0.3416, 0.7425]], "relaxed_in": "r²SCAN", "starting_structure": "a calculated one from the Alexandria database"}, "values": {"filled_shells": {"Np 6d": {"electrons_per_atom": 1.8, "centre_eV": -3.65, "lower_mark_eV": -4.2, "upper_mark_eV": -2.6}, "Np 5f": {"electrons_per_atom": 3.5, "centre_eV": -2.15, "lower_mark_eV": -3.2, "upper_mark_eV": -0.6}, "O 2p": {"electrons_per_atom": 4.8, "centre_eV": -2.17, "lower_mark_eV": -3.9, "upper_mark_eV": -0.5}}, "shares_within_0.3_eV_of_the_valence_band_top_percent": {"O 2p": 83, "Np 5f": 10, "the rest": 8}, "shares_within_0.3_eV_of_the_conduction_band_bottom_percent": {"Np 5f": 99, "O 2p": 1}, "shares_of_the_highest_filled_state_percent": {"O 2p": 80, "Np 5f": 11, "the rest": 8}, "shares_of_the_lowest_empty_state_percent": {"Np 5f": 100}}, "ground_state": {"method": "r²SCAN", "program": "our DFT code", "energy_above_hull_meV_per_atom": 0, "magnetic_order": "none"}, "run_times": {"this_property": ["Our DFT code, r²SCAN single point with density of states (12 atoms, 180 k-points, 2,028-point k-mesh for the density of states): 13 s on 16 vCPUs (AMD EPYC)."]}}